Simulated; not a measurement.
{"formula": "BaMnC", "space_group": "P4/nmm", "property": "optical response and colour of a metal", "method": {"name": "r²SCAN+rVV10", "program": "dft", "known_error": "In our tests on 21 metals, its reflectance near 633 nm missed the measured one by 4 percentage points in the median, but by 19 to 28 in copper, TiN and AuAl₂, and in an earlier test by 38 in VN."}, "notes": ["The spectrum is that of independent particles, without local fields or spin–orbit coupling. The free electrons' damping isn't calculated, but taken as 0.1 eV. The transitions between bands are smeared by 0.1 eV, and their lifetimes, which would smooth peaks and dips, are left out.", "A reflectance is a flat surface's at normal incidence, and the colour is that of its mirror reflection in daylight. They and ε are means over polarisations. The film is free-standing and has that mean ε, and the sunlight is AM1.5G. The sphere is far smaller than the wavelength, and a value for a range is a mean over photon energy.", "These are the figures of the magnetic order that is given, and can change much with that order. The plasma energy and colour can be far off if the moments are false. Local fields would change ε most for light polarised perpendicular to its layers.", "The lowest plasmon is taken as the first energy at which ε₁ rises through zero with an ε₂ under 2, or under 5 if that zero is sharp. The strongest peak of energy loss can lie far higher. Over 8 eV ε₁ often grazes zero, so the plasmon can be many eV wide, and another zero could have counted. Its energy hasn't been tested against measurement.", "The remaining notes are on the crystal's structure and ground state.", "r²SCAN+rVV10 can give a metal moments that are too large, or that the real one lacks, and can choose the wrong order."], "values": {"unscreened_plasma_energy_of_free_electrons_eV": 2.25, "least_unscreened_plasma_energy_over_polarisations_eV": 0.78, "polarisation_of_plasmon_and_onset": "across c", "lowest_plasmon_eV": 9.64, "interband_onset_eV": null, "reflectance_percent": {"450 nm": 30, "550 nm": 40, "633 nm": 44, "650 nm": 45}, "permittivity_at_633_nm": {"ε1": -0.79, "ε2": 10}, "interband_ε2": {"0.5 eV": 36, "0.75 eV": 24, "1 eV": 24, "1.25 eV": 20, "1.5 eV": 17, "2 eV": 9.8, "3 eV": 5.8, "5 eV": 6.9}, "plasmonic_quality_−ε1/ε2_at_633_nm": 0.08, "colour_CIELAB": {"L*": 69, "a*": 2, "b*": 14, "C*": 14}, "sunlight_absorbed_by_an_opaque_piece_percent": 54, "daylight_through_a_10_nm_film_percent": 48, "width_of_hyperbolic_range_eV": 0.0, "absorption_of_a_small_sphere_in_water_um2_per_um3": {"400 to 700 nm": 25, "700 to 1350 nm": 7.8}, "mean_interband_ε2_from_800_to_2500_nm": 23}, "structure": {"origin_choice": 2, "cell": {"a": 3.54, "c": 9.76}, "sites": [["Ba", "2c", 0.25, 0.25, 0.2893], ["Mn", "2a", 0.75, 0.25, 0], ["C", "2c", 0.25, 0.25, 0.9028]], "relaxed_in": "r²SCAN+rVV10", "starting_structure": "a guess, made by putting other elements into a known structure and scaling its cell"}, "ground_state": {"method": "r²SCAN+rVV10", "program": "dft", "energy_above_hull_meV_per_atom": 50, "magnetic_order": "antiferromagnetic"}, "notes_on_the_results": {"notes": ["The free electrons' plasma energy is 2.25 eV (2.7 across c and 0.8 along c). The plasmon is given for light polarised across c, where the crystal conducts best. That polarisation's ε₁ first rises through zero at 0.70 eV, but with an ε₂ of 22 that is too damped to count as a plasmon. The lowest zero that is sharp, or has little loss, is the plasmon at 9.64 eV.", "Up to 8 eV, the mean ε₂ of the transitions between bands has a local peak of 8.1 at 3.9 eV. For light polarised across c, the ε₂ of the transitions between bands is already over 1 at 0.3 eV, the lowest energy that is looked at, so no onset is given. A clear window, in which it stays under 1 just above the plasmon, is looked for only where the plasmon lies under 5 eV.", "At 633 nm, depending on the polarisation, it reflects 45% across c and 42% along c, a contrast of 4 points by the unrounded values.", "Between 0.5 and 5 eV, a small sphere of it in water absorbs with its most prominent peak at 3.28 eV, where its cross-section for each volume is 32 μm² per μm³ and ε is 1.9 + 6.3i for the polarisation that absorbs most. By 5 eV that cross-section has risen further, to 56. The sphere's plasmon needs ε₁ near −3.5 and a small ε₂.", "From 5.59 eV to 6.64 eV, ε₁ is negative for one polarisation and positive for another, and that is the widest of several such stretches. But to count as hyperbolic it has to be larger in size than ε₂ in both, and no such range is 0.05 eV wide. Within that stretch it comes nearest at 6.48 eV, where ε is −1.6 + 4.2i across c and 1.9 + 6.0i along c."]}, "run_times": {"this_property": ["r²SCAN+rVV10 single point with independent-particle optics (12 atoms, 392 k-points, 171 bands, k·p interpolation between the k-points, spin-polarised): 88 s on 16 vCPUs (AMD EPYC)."]}}